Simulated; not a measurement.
{"formula": "Pb3Ga2Cl8", "space_group": "C2/m", "property": "orbital make-up of the electronic states", "method": {"name": "r²SCAN+rVV10, with Löwdin's projections of the states", "program": "our DFT code", "known_error": "In our tests on 61 crystals, our DFT code and VASP agreed within 0.05 eV on a centre and 1 point on a share nine times in ten, but another choice of orbitals often changes a share by 10 to 60% of itself, and typically moves a centre by 0.1 eV, or by 0.3 for an early metal's d and 0.7 for a metal's p."}, "notes": ["Our DFT code projects the states on free atoms' orbitals, made orthogonal by Löwdin's method, and our own script averages over energy, so counts and shares are approximate.", "A shell's centre is the mean energy of the middle 80% of its filled states, over all its element's atoms, and its marks are the means around their 10% and 90% points. Its count includes its share of the bonds, so a formally empty shell has one too.", "Energies are from the valence-band top, and states are counted down to −17 eV. A shell may have gaps between its marks, so its centre is a mean and needn't be a level. Weight in a distant band can pull a mark far out, and the centre too.", "The shares of the highest filled and the lowest empty state are means over any states that are degenerate with them. Those within 0.3 eV can differ, since a flatter band nearby can outweigh that state.", "The rest of the states lies in shells that aren't named, such as most elements' outer s, or in no orbital, as between the atoms.", "These states are calculated without spin–orbit coupling, which would split Pb 6p.", "The remaining notes are on the crystal's structure and ground state.", "Without spin–orbit coupling, the gap in r²SCAN+rVV10 of a halide of Tl or Pb is typically about 10% too narrow.", "With spin–orbit coupling a gap in r²SCAN+rVV10 is usually too narrow, so it needn't be nearer the real one than the gap without."], "structure": {"cell": {"a": 13.416, "b": 8.483, "c": 7.214, "beta": 90.13}, "sites": [["Pb", "2a", 0, 0, 0], ["Pb", "4h", 0, 0.2589, 0.5], ["Ga", "4i", 0.2824, 0, 0.994], ["Cl", "4i", 0.1179, 0, 0.3382], ["Cl", "4i", 0.3786, 0, 0.6593], ["Cl", "8j", 0.1178, 0.2489, 0.8352]], "relaxed_in": "r²SCAN+rVV10", "starting_structure": "a calculated one from the Alexandria database"}, "values": {"filled_shells": {"Pb 6s": {"electrons_per_atom": 2.0, "centre_eV": -6.9, "lower_mark_eV": -8.4, "upper_mark_eV": -1.4}, "Pb 6p": {"electrons_per_atom": 1.2, "centre_eV": null, "lower_mark_eV": null, "upper_mark_eV": -2.7}, "Ga 4s": {"electrons_per_atom": 1.9, "centre_eV": -2.91, "lower_mark_eV": -5.2, "upper_mark_eV": -0.4}, "Ga 4p": {"electrons_per_atom": 0.8, "centre_eV": null, "lower_mark_eV": null, "upper_mark_eV": -1.8}, "Cl 3p": {"electrons_per_atom": 5.4, "centre_eV": -2.83, "lower_mark_eV": -4.4, "upper_mark_eV": -1.5}}, "shares_within_0.3_eV_of_the_valence_band_top_percent": {"Cl 3p": 52, "Ga 4s": 35, "Pb 6s": 8, "Ga 4p": 2, "Pb 6p": 2, "the rest": 2}, "shares_within_0.3_eV_of_the_conduction_band_bottom_percent": {"Pb 6p": 53, "Ga 4p": 27, "Cl 3p": 6, "Ga 4s": 1, "the rest": 13}, "shares_of_the_highest_filled_state_percent": {"Cl 3p": 53, "Ga 4s": 35, "Pb 6s": 9, "Ga 4p": 1, "the rest": 2}, "shares_of_the_lowest_empty_state_percent": {"Pb 6p": 54, "Ga 4p": 29, "Cl 3p": 4, "the rest": 13}}, "ground_state": {"method": "r²SCAN+rVV10", "program": "our DFT code", "energy_above_hull_meV_per_atom": 147, "magnetic_order": "none"}, "notes_on_the_results": {"notes": ["Part of Pb 6p lies far down, among the s bands, which pull its lower mark down to −15.1 eV, and can pull its centre too, which comes out at −5.19 eV, so neither is given as a value.", "Part of Ga 4p lies far down, among the s bands, which pull its lower mark down to −15.1 eV, and can pull its centre too, which comes out at −5.24 eV, so neither is given as a value."]}, "run_times": {"this_property": ["Our DFT code, r²SCAN+rVV10 single point with density of states (13 atoms, 4×4×4 k-mesh, 8×8×8 k-mesh for the density of states): 80 s on 16 vCPUs (Intel Xeon)."]}}